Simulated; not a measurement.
{"formula": "TiPdSn", "space_group": "F-43m", "property": "piezoelectric response", "method": {"name": "r²SCAN, from the Berry phases and stresses of strained cells, the Born charges and the vibrations at Γ, at 0 K", "program": "dft", "known_error": "In our tests of r²SCAN on three crystals like wurtzite, d₃₃ was 2 to 20% from the measured one, and a soft crystal's coefficients, or those whose electrons' and atoms' parts largely cancel, can be much further off."}, "notes": ["The coefficients are the independent ones of one domain, in Voigt's notation, with x along a and y in the plane of a and b. e is for a held strain, and d for a free crystal. Both change sign in the inverted crystal.", "The values leave out spin–orbit coupling.", "The remaining notes are on the crystal's structure and ground state.", "In an intermetallic compound, boride, carbide or silicide of a transition metal, the gap in r²SCAN can be too wide as well as too narrow."], "structure": {"cell": {"a": 6.17}, "sites": [["Ti", "4a", 0, 0, 0], ["Pd", "4c", 0.25, 0.25, 0.25], ["Sn", "4b", 0.5, 0.5, 0.5]], "relaxed_in": "r²SCAN", "starting_structure": "a calculated one from the Materials Project"}, "values": {"largest_longitudinal_e_C_per_m2": 0.32, "largest_longitudinal_d_pC_per_N": 2.5, "largest_shear_d_pC_per_N": 4.3, "size_of_hydrostatic_d_pC_per_N": 0.0, "largest_longitudinal_g_mV_m_per_N": 10.3, "largest_thickness_coupling_k2_percent": 0.2, "largest_shear_thickness_coupling_k2_percent": 0.5, "largest_clamped_film_e31f_C_per_m2": 0.3, "largest_harvesting_figure_GPa": 0.36, "e_C_per_m2": {"e14": -0.27}, "d_pC_per_N": {"d14": -4.3}, "elastic_constants_GPa": {"C11": 187, "C12": 104, "C44": 63.3}}, "ground_state": {"method": "r²SCAN", "program": "dft", "energy_above_hull_meV_per_atom": 0, "magnetic_order": "none"}, "notes_on_the_results": {"notes": ["The longitudinal e is largest in size along [111], at −0.32 C/m². Of that, −0.03 comes from the electrons with the atoms held, and −0.29 from the atoms' shifts, to which the vibration at 191 cm⁻¹ (56% Sn, 29% Pd and 15% Ti, by kinetic energy) gives −0.32.", "A plate's most nearly longitudinal thickness vibration has a coupling k² of up to 0.2%, with the plate's normal along [111]. Along it, the static permittivity with the cell held is 27.3, and the stiffness against stretching is 216 GPa. A shear thickness vibration's k² is up to 0.5%, with the normal along [110]. Its motion is along (x, y, z) = (0.00, 0.00, 1.00), with an e of 0.27 C/m² in size and a stiffness at zero field of 63.3 GPa. The static permittivity along that normal is 27.3.", "In a film that its substrate holds in the plane, the transverse coefficient e₃₁,f, which is the charge on its faces for a stretch in the plane, is up to 0.30 C/m² in size, with the film's normal along (x, y, z) = (0.53, 0.53, 0.66). With that normal, e₃₁,f is +0.30 C/m² for a stretch along (x, y, z) = (0.71, −0.71, 0.00), against +0.26 for one across that. Of the +0.30, +0.03 comes from the electrons with the atoms held, and +0.27 from the atoms' shifts, to which the vibration at 191 cm⁻¹ (56% Sn, 29% Pd and 15% Ti, by kinetic energy) gives +0.30. The harvesting figure e₃₁,f²/ε is up to 0.36 GPa, with the normal along (x, y, z) = (0.53, 0.53, 0.66), where the film's relative permittivity is 27.3.", "In size, the largest longitudinal d is 2.5 pC/N, along [111]. The largest voltage coefficient g of a plate with electrodes on its faces, which is d over the free crystal's permittivity, both along its normal, is 10.3 mV m/N, along [111]. The largest shear coefficient of any cut is 4.3 pC/N in size, with the field along [001], and the shear in the plane normal to the field. The crystal isn't polar, so an equal pressure on all sides gives no polarisation."]}, "run_times": {"this_property": ["r²SCAN DFPT Γ-point phonons, permittivity and Born charges with their ground state (3 atoms, 7×7×7 k-mesh, further k-points of its own for the field's response): 11 s on 4 vCPUs (Intel Xeon 6975P-C).", "r²SCAN single point with Berry-phase polarisation, 3 runs (3 atoms, 8×8×8 k-mesh): 4 to 7 s each on 4 vCPUs (Intel Xeon 6975P-C), summing to 17 s.", "Together these used 1.9 vCPU-minutes."]}}